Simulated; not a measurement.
{"formula": "La2N2S", "space_group": "C2/c", "property": "refractive index and optical absorption", "method": {"name": "r²SCAN by independent particles, moved to HSE06's gap, without excitons, local fields, phonons or spin–orbit coupling", "program": "dft", "known_error": "In our tests on 54 crystals with direct gaps over 1.2 eV, it missed the refractive index measured below the gap by 3% on average, while Abbe numbers were about a quarter too high, and absorption near the edge was often only half the measured."}, "notes": ["Local fields, which are strong in a molecule or a molecular ion, would lower the index most along its bonds, and can halve the birefringence. r²SCAN misplaces the f levels of La, so the transitions from or to them are unreliable.", "The onsets share the error of HSE06's gap. In our tests on 150 semiconductors to which it gave 1 to 4 eV, HSE06 missed the measured gap by 0.3 eV on average, and was up to about 1 eV too narrow in ionic ones.", "Coordinates of k are in the reciprocal axes of the conventional cell."], "caution": "Some of these results are doubtful; see the notes after them.", "values": {"refractive_index_at_long_wavelengths": 2.82, "electronic_permittivity": 7.94, "refractive_index_at_589_nm": 3.13, "refractive_index_at_589_nm_by_polarisation": {"at 22° from a": 3.0, "along b": 3.18, "at 11° from c": 3.22}, "birefringence_at_long_wavelengths": 0.145, "birefringence_at_589_nm": 0.226, "abbe_number": null, "onset_of_direct_absorption_at_1_per_μm_eV": 1.45, "onset_above_band_gap_eV": 0.19, "onset_of_direct_absorption_at_10_per_μm_eV": 2.88, "direct_absorption_at_589_nm_per_μm": 1.2, "efficiency_of_an_ideal_solar_cell_0.5_μm_thick_by_direct_absorption_percent": 23.7}, "structure": {"cell": {"a": 13.891, "b": 4.204, "c": 6.689, "beta": 101.44}, "sites": [["La", "8f", 0.1432, 0.2147, 0.146], ["N", "8f", 0.221, 0.366, 0.5303], ["S", "4e", 0, 0.7248, 0.25]], "relaxed_in": "r²SCAN", "starting_structure": "a calculated one from the Alexandria database"}, "ground_state": {"method": "r²SCAN", "program": "dft", "energy_above_hull_meV_per_atom": 0, "magnetic_order": "none"}, "notes_on_the_results": {"notes": ["Every transition is moved up by 0.42 eV, which makes the least direct gap 1.37 eV, as in HSE06. The band gap in HSE06 is 1.26 eV, and without phonons nothing is absorbed between the two.", "The transition across r²SCAN's least direct gap, at a point near k = (0.97, 0.44, −0.01), is weak: its Kane energy 2|p|²/m is 0.05 eV, as a mean over polarisations. The first transition at that point whose mean Kane energy is 1 eV or more lies 1.54 eV higher.", "Some polarisation reaches 1 per μm at 1.42 eV, and at 2.37 eV all of them do, a spread of 0.95 eV. The first polarisation lies at 20° from c and the last nearly perpendicular to the bc plane, 66° apart. In between, the strongest absorption falls back to 1.6 per μm, at 2.14 eV.", "Up to 8 eV, the mean ε₂, smoothed, has peaks of 0.68 at 1.6 eV, 12 at 3.2 eV and 7.1 at 6.0 eV.", "Light of 589 nm lies above the direct gap, so the index there is the real part of a complex one, which we haven't tested and which can change fast with the wavelength. The mean index rises by 0.4438 from 656 to 486 nm, for an Abbe number of 4.8, which doesn't count, since the crystal absorbs at or near those wavelengths.", "Sunlight (AM1.5G) offers 37.1 mA/cm² above the band gap of 1.26 eV, of which a film 500 nm thick on a mirror, with no reflection at its front, absorbs 26.9 by direct transitions. With only the radiative loss of a perfect absorber with that gap, a film's efficiency would be 23.7%.", "The remaining notes are on the crystal's structure and ground state.", "At its size, the gap in r²SCAN is typically 20 to 40% too narrow, by our tests, and can be under half the real one."]}, "run_times": {"this_property": ["HSE06 single point with band energies (10 atoms, 80 k-points, bands at 4 k-points): 24 s on 16 vCPUs (AMD EPYC).", "r²SCAN single point with independent-particle optics, 2 runs (10 atoms, 160 k-points): 19 s (1 k-point for the optics, 63 empty bands) and 7.2 min (86 empty bands) on 4 vCPUs (AMD EPYC).", "Together these used 36 vCPU-minutes."]}}